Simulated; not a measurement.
{"formula": "BaSrIrGa", "space_group": "R3m", "property": "one free layer's structure and bands, and the energy to peel it off the crystal", "method": {"name": "r²SCAN+rVV10", "program": "dft", "known_error": "In our tests its exfoliation energies lay within the wide scatter of measurements for three crystals and 35% under the one measurement for a fourth, and of gapless layers only graphene has been compared, whose work function it put 0.3 eV too low."}, "notes": ["The layer is polar, so its work functions are for its lower face and then its upper one, by the heights in its structure.", "The layer's values leave out spin–orbit coupling.", "The layer was relaxed with about 14 Å of vacuum between its images, keeping its symmetry, and wasn't tested for distortions or unstable vibrations. Its cell is converged to about 0.3% by its stress, with any steps made between relaxations in fixed cells.", "The space group and the ground state are the bulk crystal's, as are the sizes of the errors in the later notes, though their warnings about the method hold for the layer too."], "caution": "Some of these results are doubtful; see the notes after them.", "values": {"exfoliation_energy_meV_per_Å2": 37.3, "exfoliation_energy_meV_per_atom": 152, "layer_band_gap_eV": 0.0, "layer_work_function_eV": [2.55, 2.64], "layer_step_in_vacuum_level_eV": 0.08, "layer_magnetic_order": "none", "layer_thickness_between_outermost_nuclei_Å": 4.02, "layer_strain_when_freed_percent": 1.4, "layer_spacing_in_the_crystal_Å": 8.44, "shortest_contact_between_layers_Å": 4.88}, "structure": {"free_layer": {"layer_group_in_its_standard_setting": "p3m1", "cell": {"a": 4.395, "b": 4.395, "gamma": 120.0}, "columns": ["element", "x", "y", "height_Å"], "atoms": [["Ba", 0.0, 0.0, -2.012], ["Sr", 0.0, 0.0, 2.012], ["Ir", 0.3333, 0.6667, 0.066], ["Ga", 0.6667, 0.3333, 0.103]], "relaxed_in": "r²SCAN+rVV10"}, "bulk_crystal": {"cell": {"a": 4.333, "c": 25.318}, "sites": [["Ba", "3a", 0, 0, 0], ["Sr", "3a", 0, 0, 0.1679], ["Ir", "3a", 0, 0, 0.4195], ["Ga", "3a", 0, 0, 0.7545]], "relaxed_in": "r²SCAN+rVV10", "starting_structure": "a calculated one from the Alexandria database"}}, "ground_state": {"method": "r²SCAN+rVV10", "program": "dft", "energy_above_hull_meV_per_atom": 4, "magnetic_order": "none"}, "notes_on_the_results": {"notes": ["Those differ slightly, which adds to the error of any difference between the runs, and can by itself fail a check.", "The layer's bands touch or nearly do, so in this method any gap is under 0.05 eV.", "The shortest contact between the crystal's layers is Ba–Sr, which may be partly a chemical bond, unlike those in the van der Waals crystals of our tests."]}, "run_times": {"this_property": ["r²SCAN+rVV10 single point, 3 runs (4 atoms, 1,352 k-points): 59 to 64 s each on 4 vCPUs (AMD EPYC), summing to 3.1 min.", "r²SCAN+rVV10 single point (4 atoms, 1,352 k-points): 28 s on 16 vCPUs (AMD EPYC).", "r²SCAN+rVV10 single point, 4 runs (4 atoms, 169 k-points, cell with vacuum): from 18 s to 1.8 min (spin-polarised) on 4 vCPUs (AMD EPYC), summing to 4.2 min.", "r²SCAN+rVV10 relaxation in a fixed cell, 3 runs (4 atoms, 169 k-points, cell with vacuum, 3 steps): 47 to 53 s each on 4 vCPUs (AMD EPYC), summing to 2.5 min.", "r²SCAN+rVV10 single point with band energies (4 atoms, 169 k-points, bands at 111 k-points, cell with vacuum): 14 s on 16 vCPUs (AMD EPYC).", "Together these used 50 vCPU-minutes."]}}